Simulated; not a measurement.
{"formula": "La2CoAu", "space_group": "Amm2", "property": "plasma frequency and Fermi velocity", "method": {"name": "r²SCAN", "program": "The DFT code and BoltzTraP2 26.3.1", "known_error": "In our tests on 28 metals, its plasma frequencies missed the measured ones by 13% in the median and were mostly too high, most of all in the magnets Fe and FeSn, at 1.7 and 2.6 times the measured."}, "notes": ["BoltzTraP2 interpolated the bands from 342 irreducible k-points. The sums over the Fermi surface are at 300 K, without spin–orbit coupling. The plasma frequency is Drude's, unscreened. All electrons are taken to have one mean free path λ, which isn't calculated. Correlations that make electrons heavier are left out.", "The remaining notes are on the crystal's structure and ground state.", "r²SCAN puts the magnetic metals Cr, Fe and Co too low in energy beside many of their compounds, so one that has been made can seem unstable, most of all where that element is among its competing phases."], "structure": {"cell": {"a": 4.554, "b": 4.21, "c": 10.402}, "sites": [["La", "2a", 0, 0, 0], ["La", "2b", 0.5, 0, 0.3022], ["Co", "2a", 0, 0, 0.7823], ["Au", "2b", 0.5, 0, 0.5954]], "relaxed_in": "r²SCAN", "starting_structure": "a calculated one from the Alexandria database"}, "values": {"plasma_frequency_eV": 3.97, "rms_fermi_velocity_1e5_m_per_s": 4.93, "resistivity_times_mean_free_path_1e-16_ohm_m2": 16.2, "lowest_plasma_frequency_eV": 3.7, "highest_plasma_frequency_eV": 4.22, "resistivity_times_mean_free_path_along_best_axis_1e-16_ohm_m2": 14.4, "resistivity_times_mean_free_path_along_worst_axis_1e-16_ohm_m2": 18.6}, "ground_state": {"method": "r²SCAN", "program": "dft", "energy_above_hull_meV_per_atom": 151, "magnetic_order": "none"}, "notes_on_the_results": {"notes": ["The plasma frequency is 4.22 eV along a, 3.98 along b and 3.70 along c, with a root mean square of 3.97. On their own k-mesh, these sums have 0.62 states per eV and atom at the Fermi level.", "The resistivity times λ is 14.4 × 10⁻¹⁶ Ω m² along a, 16.3 along b and 18.6 along c, with a harmonic mean of 16.2."]}, "run_times": {"this_property": ["r²SCAN single point with band energies, 3 runs (4 atoms, 480 k-points): from 34 s (bands at 144 k-points) to 53 s (bands at 320 k-points) on 4 vCPUs (Intel Xeon), summing to 2.1 min.", "BoltzTraP2, band interpolation and Boltzmann transport, 2 runs (4 atoms, 4 bands): 5 s (144 irreducible k-points) and 5 s (342 irreducible k-points) on 4 vCPUs (AMD EPYC).", "Together these used 9.1 vCPU-minutes."]}}